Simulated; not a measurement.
{"formula": "RhAu2Zn2", "space_group": "Cmmm", "property": "electric field gradients and quadrupole couplings", "method": {"name": "r²SCAN", "program": "dft", "known_error": "These runs use's own PAW data, which differ from the ground state's."}, "notes": ["The gradients are for atoms at rest. Vzz is the tensor's principal value of largest size. A coupling is the size of eQVzz/h, for the isotope's tabulated quadrupole moment Q (Stone, IAEA, INDC(NDS)-0833, 2021).", "Spin–orbit coupling is left out, which can move the gradients at and beside Au. In our tests it moved some heavy elements' by next to nothing, and Bi's in Bi₂Se₃ by over half."], "caution": "Some of these results are doubtful; see the notes after them.", "values": {"sites": {"Rh": {"Vzz_1e21_V_per_m2": 2.82, "asymmetry": 0.42}, "Au": {"Vzz_1e21_V_per_m2": 15.0, "asymmetry": 0.94, "Vzz_axis": "along c", "isotope": "197Au", "quadrupole_coupling_size_MHz": 199, "highest_NQR_line_MHz": 113}, "Zn": {"Vzz_1e21_V_per_m2": 1.47, "asymmetry": 0.02, "isotope": "67Zn", "quadrupole_coupling_size_MHz": 4.35, "highest_NQR_line_MHz": 1.3}}}, "structure": {"cell": {"a": 3.052, "b": 16.663, "c": 3.05}, "sites": [["Rh", "2a", 0, 0, 0], ["Au", "4i", 0, 0.1798, 0], ["Zn", "4j", 0, 0.4151, 0.5]], "relaxed_in": "r²SCAN", "starting_structure": "a calculated one from the Alexandria database"}, "ground_state": {"method": "r²SCAN", "program": "dft", "energy_above_hull_meV_per_atom": 26, "magnetic_order": "none"}, "notes_on_the_results": {"notes": ["By Löwdin's projections in the DFT code, Au's d orbitals hold 9.78 electrons, and dxy + dx²−y² − (dxz + dyz)/2 − dz² is −0.01, with z along the axis of Vzz. These counts move charge from anions to cations, so they compare only between sites with like neighbours, and to about 0.03 electron. A positive imbalance makes Vzz more positive, but uneven p orbitals, which aren't counted, often outweigh it.", "The gradient at Au is less sure than the known error says. Those of linear gold(I) were 11 to 38% too small, and those of square-planar gold(III) up to 1.9 mm/s off, most of all where the measured one is near zero.", "At Rh and Zn, a coarser mesh of k-points may change the gradient by up to a quarter, or by 0.04 × 10²¹ V/m² where it is small.", "Where the asymmetry is near 1, Vzz's sign and axis say little."]}, "run_times": {"this_property": ["r²SCAN single point with electric field gradients (5 atoms, 5,040 k-points): 93 s on 4 vCPUs (Intel Xeon).", "r²SCAN single point with electric field gradients on a coarser k-mesh as a check (5 atoms, 2,520 k-points): 85 s on 4 vCPUs (Intel Xeon).", "r²SCAN single point (5 atoms, 1,152 k-points): 26 s on 4 vCPUs (AMD EPYC).", "Together these used 14 vCPU-minutes."]}}